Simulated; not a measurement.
{"formula": "BaMgRuGa2", "space_group": "P4/mmm", "property": "plasma frequency and Fermi velocity", "method": {"name": "r²SCAN", "program": "The DFT code and BoltzTraP2 26.3.1", "known_error": "In our tests on 28 metals, its plasma frequencies missed the measured ones by 13% in the median and were mostly too high, most of all in the magnets Fe and FeSn, at 1.7 and 2.6 times the measured."}, "notes": ["BoltzTraP2 interpolated the bands from 168 irreducible k-points. The sums over the Fermi surface are at 300 K, without spin–orbit coupling. The plasma frequency is Drude's, unscreened. All electrons are taken to have one mean free path λ, which isn't calculated. Correlations that make electrons heavier are left out."], "values": {"plasma_frequency_eV": 3.24, "rms_fermi_velocity_1e5_m_per_s": 5.81, "resistivity_times_mean_free_path_1e-16_ohm_m2": 28.9, "lowest_plasma_frequency_eV": 3.1, "highest_plasma_frequency_eV": 3.31, "resistivity_times_mean_free_path_along_best_axis_1e-16_ohm_m2": 27.4, "resistivity_times_mean_free_path_along_worst_axis_1e-16_ohm_m2": 32.5}, "structure": {"cell": {"a": 4.864, "c": 5.029}, "sites": [["Ba", "1a", 0, 0, 0], ["Mg", "1c", 0.5, 0.5, 0], ["Ru", "1d", 0.5, 0.5, 0.5], ["Ga", "2e", 0, 0.5, 0.5]], "relaxed_in": "r²SCAN", "starting_structure": "a calculated one from the Open Quantum Materials Database"}, "ground_state": {"method": "r²SCAN", "program": "dft", "energy_above_hull_meV_per_atom": 0, "magnetic_order": "none"}, "notes_on_the_results": {"notes": ["The plasma frequency is 3.31 eV in the ab plane and 3.10 along c, with a root mean square of 3.24. On their own k-mesh, these sums have 0.28 states per eV and atom at the Fermi level.", "The resistivity times λ is 27.4 × 10⁻¹⁶ Ω m² in the ab plane and 32.5 along c, with a harmonic mean of 28.9."]}, "run_times": {"this_property": ["r²SCAN single point with band energies, 3 runs (5 atoms, 360 k-points): from 14 s (bands at 70 k-points) to 25 s (bands at 320 k-points) on 4 vCPUs (AMD EPYC), summing to 53 s.", "BoltzTraP2, band interpolation and Boltzmann transport, 2 runs (5 atoms, 2 bands): 6 s (70 irreducible k-points) and 6 s (168 irreducible k-points) on 4 vCPUs (AMD EPYC).", "Together these used 4.3 vCPU-minutes."]}}